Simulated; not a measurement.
{"formula": "YCo2Cu", "space_group": "R3m", "property": "magnetocrystalline anisotropy and orbital moments", "method": {"name": "r²SCAN with spin–orbit coupling, in the projected form, by second variation, summed by tetrahedra", "program": "dft", "known_error": "On 20 ferromagnetic metals in our tests, given their measured structures and orders, it had the measured easy direction for 16 and the anisotropy constant within a factor of two for 10, but another order can reverse its sign. r²SCAN has no unique form for spins that can tilt. On 60 random magnets with small cells, in the DFT code but with smearing, older PAW data and coarser k-meshes, the spin–orbit part in its multicollinear form, which we trust less, differed from the projected form's by a median of 21%, and had the other sign for 6. In the projected form, second variation came within 10% of self-consistent runs for 56 of the 58 of those that had both."}, "notes": ["The anisotropy is for 0 K, and includes the dipolar energy. We haven't tested the orbital moments against measurements.", "An element's sites are numbered as they come in the structure.", "The remaining notes are on the crystal's structure and ground state.", "r²SCAN puts the magnetic metals Cr, Fe and Co too low in energy beside many of their compounds, so one that has been made can seem unstable, most of all where that element is among its competing phases.", "r²SCAN can give a metal moments that are too large, or that the real one lacks, and can choose the wrong order."], "values": {"anisotropy_constant_MJ_per_m3": -1.33, "anisotropy_energy_meV_per_magnetic_atom": -0.27, "easy_plane_at_right_angles_to": "c", "direction_is_clear_of_the_k_point_error": true, "field_that_turns_it_out_of_the_plane_T": 7.2, "spin_magnetisation_T": 0.46, "orbital_moments_μB": {"spins along c": {"Y": -0.004, "Co1": 0.058, "Co2": 0.062}, "spins along a": {"Y": -0.01, "Co1": 0.066, "Co2": 0.075}}}, "structure": {"cell": {"a": 3.98, "c": 14.388}, "sites": [["Y", "3a", 0, 0, 0], ["Co", "3a", 0, 0, 0.1969], ["Co", "3a", 0, 0, 0.5192], ["Cu", "3a", 0, 0, 0.7988]], "relaxed_in": "r²SCAN", "starting_structure": "a calculated one from the Alexandria database"}, "ground_state": {"method": "r²SCAN", "program": "dft", "energy_above_hull_meV_per_atom": 82, "magnetic_order": "ferromagnetic"}, "notes_on_the_results": {"notes": ["Spin–orbit coupling is added to the collinear state by second variation. In r²SCAN the spin moments within atomic spheres are Y −0.15, Co1 1.61, Co2 1.76 μB.", "The spins lie in the plane at right angles to c. Along c they cost 0.273 meV per magnetic atom more, so K = −1.33 MJ/m³, to within about 0.03 from the k-points and how they are summed.", "In meV per magnetic atom, the energy along a less that along c is made of −0.232 from spin–orbit coupling in second variation with smearing, −0.011 from removing the smearing and −0.030 from the dipolar fields between the atoms (without a sample's shape). Half the change in each element's spin–orbit energy is Y −0.021, Co −0.169, Cu −0.039. That splits what two elements cause together equally between them, and would add up to the first part if second order were exact.", "Orbital moments are means over a site's atoms, projected on orthogonalised (Löwdin) atomic orbitals, in second variation, and positive where parallel to the atom's spin.", "As a magnet it has no easy axis, and so no magnetic hardness.", "The dipolar part is summed over the spin density of the run without spin–orbit coupling. It leaves out each atom's field on itself, taking an atom to be all the points that lie nearest to it. With touching spheres as the atoms, it would be −0.033 meV per magnetic atom, in place of −0.030.", "In its projected form, r²SCAN sees the spin density only along the direction that is being tested, so a tilt of the spins away from that direction has no exchange field.", "The finest k-mesh has 5,400 points. The directions' energies are summed on it by tetrahedra, which have no smearing but converge more slowly with the k-mesh. The density, the spin and orbital moments and the elements' shares have a Gaussian smearing of 0.1 eV. The PAW data and the cutoff, of 561 eV, are the defaults of the DFT code."]}, "run_times": {"this_property": ["r²SCAN single point (4 atoms, 675 k-points, spin-polarised): 12 s on 4 vCPUs (Intel Xeon).", "NumPy and SciPy, dipolar sum over the spin density: 1 s on 4 vCPUs (Intel Xeon).", "r²SCAN single point with force-theorem magnetic anisotropy, continued from the converged state (4 atoms, 675 k-points, 5,400-point k-mesh for the non-self-consistent bands, spin-polarised): 1.9 min on 4 vCPUs (Intel Xeon).", "Together these used 8.6 vCPU-minutes."]}}